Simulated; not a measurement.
{"formula": "CuGa6", "space_group": "Cmcm", "property": "plasma frequency and Fermi velocity", "method": {"name": "r²SCAN", "program": "The DFT code and BoltzTraP2 26.3.1", "known_error": "In our tests on 28 metals, its plasma frequencies missed the measured ones by 13% in the median and were mostly too high, most of all in the magnets Fe and FeSn, at 1.7 and 2.6 times the measured."}, "notes": ["BoltzTraP2 interpolated the bands from 2704 irreducible k-points. The sums over the Fermi surface are at 300 K, without spin–orbit coupling. The plasma frequency is Drude's, unscreened. All electrons are taken to have one mean free path λ, which isn't calculated. Correlations that make electrons heavier are left out."], "values": {"plasma_frequency_eV": 7.19, "rms_fermi_velocity_1e5_m_per_s": 9.98, "resistivity_times_mean_free_path_1e-16_ohm_m2": 10.0, "lowest_plasma_frequency_eV": 6.27, "highest_plasma_frequency_eV": 8.05, "resistivity_times_mean_free_path_along_best_axis_1e-16_ohm_m2": 8.47, "resistivity_times_mean_free_path_along_worst_axis_1e-16_ohm_m2": 12.0}, "structure": {"cell": {"a": 7.408, "b": 8.309, "c": 7.769}, "sites": [["Cu", "4c", 0, 0.1125, 0.25], ["Ga", "8e", 0.1907, 0, 0], ["Ga", "8f", 0, 0.3238, 0.0127], ["Ga", "8g", 0.212, 0.7771, 0.25]], "relaxed_in": "r²SCAN", "starting_structure": "a calculated one from the Alexandria database"}, "ground_state": {"method": "r²SCAN", "program": "dft", "energy_above_hull_meV_per_atom": 86, "magnetic_order": "none"}, "notes_on_the_results": {"notes": ["The plasma frequency is 8.05 eV along a, 7.15 along b and 6.27 along c, with a root mean square of 7.19. On their own k-mesh, these sums have 0.34 states per eV and atom at the Fermi level.", "The resistivity times λ is 8.47 × 10⁻¹⁶ Ω m² along a, 10.2 along b and 12.0 along c, with a harmonic mean of 10.0."]}, "run_times": {"this_property": ["r²SCAN single point with band energies, 10 runs (14 atoms, 192 k-points): from 13 s (bands at 64 k-points) to 68 s (bands at 1,352 k-points) on 16 vCPUs (AMD EPYC), summing to 6.1 min.", "BoltzTraP2, band interpolation and Boltzmann transport, 5 runs (14 atoms): from 13 s (9 bands, 64 irreducible k-points) to 66 s (11 bands, 2,704 irreducible k-points) on 4 vCPUs (AMD EPYC), summing to 2.3 min.", "Together these used 1.8 vCPU-hours."]}}